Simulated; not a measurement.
{"formula": "SrPt3In6", "space_group": "P2_1/m", "property": "electric field gradients and quadrupole couplings", "method": {"name": "r²SCAN", "program": "dft", "known_error": "In our tests on 74 crystals, 83 quadrupole couplings of various elements lay typically 10% from the measured ones, and within 25% four times in five, though small ones can be far off."}, "notes": ["Spin–orbit coupling is left out, which can move the gradients at and beside Pt and In. In our tests it moved some heavy elements' by next to nothing, and Bi's in Bi₂Se₃ by over half."], "caution": "Some of these results are doubtful; see the notes after them.", "values": {"sites": null}, "structure": {"cell": {"a": 10.126, "b": 4.443, "c": 10.441, "beta": 95.21}, "sites": [["Sr", "2e", 0.082, 0.25, 0.2247], ["Pt", "2e", 0.1287, 0.25, 0.6535], ["Pt", "2e", 0.4887, 0.25, 0.343], ["Pt", "2e", 0.7057, 0.25, 0.979], ["In", "2e", 0.1574, 0.25, 0.9206], ["In", "2e", 0.367, 0.25, 0.5582], ["In", "2e", 0.4486, 0.25, 0.0834], ["In", "2e", 0.6608, 0.25, 0.7127], ["In", "2e", 0.7277, 0.25, 0.2451], ["In", "2e", 0.8857, 0.25, 0.516]], "relaxed_in": "r²SCAN", "starting_structure": "a calculated one from the Alexandria database"}, "ground_state": {"method": "r²SCAN", "program": "dft", "energy_above_hull_meV_per_atom": 63, "magnetic_order": "none"}, "notes_on_the_results": {"notes": ["The gradients are for atoms at rest. Vzz is the tensor's principal value of largest size, in 10²¹ V/m², and η its asymmetry. A site's number counts its element's sites in the structure's order. None is given as a value, since a gradient at Pt didn't settle.", "The gradient at Pt1 didn't settle, since its Vzz of about −0.37 changes by 0.44 on a coarser mesh of k-points.", "At Pt2, Vzz = ±12.3 and η = 0.99.", "At Pt3, Vzz = +4.68 towards a neighbouring In and η = 0.08. A coarser mesh of k-points changes it by 7%.", "By Löwdin's projections, Pt2's d orbitals hold 9.14 electrons, and dxy + dx²−y² − (dxz + dyz)/2 − dz² is −0.04, with z along the axis of Vzz; Pt3's d orbitals hold 9.10 electrons, and dxy + dx²−y² − (dxz + dyz)/2 − dz² is −0.03, with z along the axis of Vzz. These counts move charge from anions to cations, so they compare only between sites with like neighbours, and to about 0.03 electron. A positive imbalance makes Vzz more positive, but uneven p orbitals, which aren't counted, often outweigh it.", "Vzz at other sites: Sr +4.65, In1 +14.7, In2 −13.1, In3 +3.20, In4 +5.55, In5 −4.49, In6 +7.51 (with η = 0.84, so of unsure sign).", "At another element's site that isn't called unsure, a coarser mesh of k-points may change the gradient by up to a quarter, or by 0.04 × 10²¹ V/m² where it is small."]}, "run_times": {"this_property": ["r²SCAN single point with electric field gradients, 2 runs (20 atoms, 800 eV cutoff): 2.4 min (192 k-points) and 4.5 min (392 k-points) on 16 vCPUs (Intel Xeon).", "r²SCAN single point (20 atoms, 192 k-points): 78 s on 16 vCPUs (Intel Xeon).", "Together these used 2.2 vCPU-hours."]}}